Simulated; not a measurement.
{"formula": "NaAg2HCl4", "space_group": "Fmm2", "property": "band gap", "method": {"name": "HSE06, without phonons or spin–orbit coupling, but for the values that name the coupling", "program": "dft", "known_error": "In our tests on 80 compounds of Cu or Ag, HSE06 missed the measured gap by 0.35 eV on average, and was usually too narrow."}, "notes": ["Coordinates of k are in the reciprocal axes of the conventional cell."], "structure": {"cell": {"a": 7.382, "b": 11.622, "c": 8.036}, "sites": [["Na", "4a", 0, 0, 0], ["Ag", "8b", 0.25, 0.25, 0.2381], ["H", "4a", 0, 0, 0.6826], ["Cl", "8c", 0, 0.2363, 0.9865], ["Cl", "8d", 0.2093, 0, 0.7102]], "relaxed_in": "r²SCAN", "starting_structure": "a calculated one from the Alexandria database"}, "values": {"band_gap_eV": 2.67, "gap_type": "indirect", "valence_top_at": "zone-boundary point k = (0, 0, 1)", "conduction_bottom_at": "Γ", "least_direct_gap_eV": 4.5, "least_direct_gap_at": "Γ", "band_gap_with_spin_orbit_eV": 2.64}, "ground_state": {"method": "r²SCAN", "program": "dft", "energy_above_hull_meV_per_atom": 50, "band_gap_eV": 1.76, "magnetic_order": "none"}, "notes_on_the_results": {"notes": ["The gap with spin–orbit coupling is HSE06's, less the 0.03 eV that the coupling takes from the gap in r²SCAN on this structure."]}, "run_times": {"this_property": ["HSE06 single point with band energies (8 atoms, 75 k-points, bands at 3 k-points): 15 s on 16 vCPUs (Intel Xeon).", "r²SCAN+SOC single point with band energies (8 atoms, 75 k-points, with a search for the band edges over many further k-points): 21 s on 16 vCPUs (Intel Xeon).", "Together these used 9.6 vCPU-minutes.", "Of these, the runs added for a study of the band edges with spin–orbit coupling (methods run: r²SCAN+SOC) used 5.6 vCPU-minutes.", "A calculation may also rest on runs that weren't added for it."]}}